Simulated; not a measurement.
{"material": "amorphous In₃₄Sn₂₉Zn₂₉Zr₈ oxide", "family": "amorphous oxide semiconductors", "design": {"base": "In", "second": "Zn", "second_percent": 29, "third": "Sn", "third_percent": 29, "fourth": "Zr", "fourth_percent": 8}, "nominal_atomic_percent": {"In": 13.39, "O": 60.63, "Sn": 11.42, "Zn": 11.42, "Zr": 3.15}, "method": "One cell of this glass, which learned potentials quenched from the melt and DFT then relaxed. One cell's values scatter about the glass's. Springs kept the hot anions from pairing. So fast a quench leaves more disorder than a real glass has, and the composition may really crystallise or unmix. VASP then calculated the cells in r²SCAN+rVV10 at one k-point, without spin. A cell counts as relaxed if no force is over 0.15 eV/Å. A learned potential proposes how the ions follow a strain or a field, and directions in which it slides are pinned. That can leave one cell's modulus a fifth too high. The moduli are Voigt's averages, an upper bound. Neighbours are counted within 1.32 times the cation's usual distance to its three nearest anions, and their means are over the cations. The mean bond length averages each kind of bond's median. The formation energy is from the elements' crystals and molecules, whose runs had their own cutoff and k-meshes, with no correction. The electrons' responses are plain r²SCAN's. ε∞ is from our DFT code, by perturbation theory on a 3×3×3 mesh, with the cells as VASP had relaxed them. The ions' part of κ is VASP's, with Born charges from a finite field at one k-point. The spectrum is VASP's, of independent electrons on a 3×3×3 mesh, with the empty bands raised by HSE06's shift. Tauc's line is fitted where α is 30,000 to 200,000 per cm, and no gap is given where it ends well below the cells' lowest transitions. The index is at 633 nm, from our DFT code's ε∞, with that spectrum's dispersion.", "check_against_measurements": {"summary": "Against measurements on dense films and bulk glasses of oxides and oxynitrides, this method's mean error, and its root-mean-square error in a change, were: density 1% low and 5% (45 cases); Young's modulus 18% low and 21% (29 cases); index 1% high and 3% (34 cases); dielectric constant κ 3% low and 37% (76 cases); Tauc gap 13% low and 23% (31 cases, and 1 with no value). Over amorphous materials of all sorts, they were 1% high and 2% for 50 bond lengths, and 1% high and 13% for 53 coordination numbers. No formation energy or thermal conductivity was compared. Those cases had ε∞ from VASP's finite field at one k-point, so the index and κ with our DFT code's ε∞ haven't been compared with measurements.", "properties": {"density": {"bar": "met", "least_change_taken_as_resolved": "12%"}, "Young's modulus": {"bar": "missed, with an error in a change of 21% (23% among films), against a bar of 11% and 64% for predicting no change", "least_change_taken_as_resolved": "26%"}, "refractive index": {"bar": "missed, with an error in a change of 4.1% among films, against a bar of 3.5% and 19% for predicting no change", "least_change_taken_as_resolved": "7%"}, "dielectric constant κ": {"bar": "missed, with an error in a change of 37% (45% among films), against a bar of 15% and 90% for predicting no change", "least_change_taken_as_resolved": "57%"}, "mean bond length": {"bar": "missed, with an error in a change of 2.7% among films, against a bar of 2% and 22% for predicting no change", "least_change_taken_as_resolved": "4%"}, "mean coordination number": {"bar": "missed, with an error in a change of 13% (15% among films), against a bar of 10% and 69% for predicting no change", "least_change_taken_as_resolved": "17%"}}}, "atoms_in_the_cell": {"In": 14, "O": 63, "Sn": 12, "Zn": 12, "Zr": 3}, "density_g_per_cm3": 6.376, "youngs_modulus_gpa": 101.717, "mean_coordination": 5.366, "mean_bond_length_angstrom": 2.081, "formation_energy_ev_per_atom": -1.851, "static_dielectric_constant": 19.616, "refractive_index": 2.161, "bulk_modulus_gpa": 126.875, "shear_modulus_gpa": 37.221, "electronic_dielectric_constant": 4.422, "hse06_gap_between_levels_at_gamma_ev": 2.356, "failures": [], "structure_from_the_learned_potential": {"cubic_cell_side_angstrom": 11.003, "positions_angstrom": {"In": [[5.477, 4.779, 0.442], [7.88, 3.368, 6.311], [10.078, 5.911, 5.638], [3.964, 1.368, 5.767], [1.406, 3.16, 5.118], [10.676, 1.422, 10.772], [5.501, 3.287, 8.933], [4.561, 1.761, 2.698], [6.53, 8.002, 5.741], [8.001, 6.123, 8.767], [2.26, 6.207, 7.386], [6.419, 4.876, 3.41], [9.459, 10.029, 2.431], [10.51, 3.799, 8.491]], "O": [[6.714, 7.307, 7.655], [1.028, 5.118, 5.908], [2.271, 8.692, 4.944], [7.098, 2.425, 8.048], [2.971, 4.94, 8.932], [0.466, 5.713, 8.732], [10.018, 1.765, 8.768], [8.019, 1.321, 6.006], [0.738, 0.286, 1.3], [6.653, 6.011, 1.561], [3.515, 3.036, 4.54], [3.965, 2.194, 9.773], [8.664, 0.985, 3.086], [3.674, 7.818, 7.805], [3.314, 10.92, 3.044], [9.429, 3.935, 4.977], [5.823, 10.844, 9.509], [0.269, 6.196, 0.7], [4.854, 9.059, 5.101], [0.334, 7.086, 4.168], [5.004, 0.204, 7.088], [5.186, 8.839, 1.959], [7.498, 9.672, 3.343], [0.228, 2.237, 3.585], [7.32, 8.916, 0.338], [5.869, 0.618, 1.373], [9.394, 7.919, 5.798], [8.931, 4.697, 9.934], [8.813, 0.278, 0.425], [0.838, 7.743, 6.988], [4.626, 8.085, 10.449], [1.955, 0.963, 5.187], [1.578, 4.669, 3.333], [3.26, 10.397, 10.771], [3.31, 5.444, 0.621], [7.442, 3.138, 2.711], [7.34, 9.921, 6.17], [2.208, 8.59, 1.793], [9.052, 7.851, 2.567], [2.484, 10.514, 7.853], [5.602, 1.16, 4.373], [3.654, 6.897, 3.106], [6.34, 4.365, 5.407], [0.55, 3.773, 10.614], [0.088, 10.129, 3.752], [6.552, 3.044, 10.894], [3.567, 5.967, 5.747], [4.174, 3.022, 7.229], [8.382, 10.347, 8.644], [1.042, 2.6, 7.246], [4.87, 3.88, 2.28], [9.031, 4.939, 7.297], [5.944, 5.34, 9.428], [10.669, 10.326, 6.712], [9.624, 4.947, 2.481], [9.23, 7.852, 9.119], [1.506, 1.469, 9.652], [9.479, 2.675, 1.051], [10.321, 8.978, 0.784], [6.724, 6.88, 4.062], [2.662, 2.156, 1.852], [1.637, 7.853, 10.049], [0.04, 10.243, 9.685]], "Sn": [[1.686, 5.574, 10.385], [7.326, 0.221, 4.521], [5.44, 9.865, 0.204], [0.636, 0.55, 8.006], [0.288, 8.88, 5.381], [9.967, 4.647, 0.568], [2.2, 6.251, 4.315], [9.004, 9.506, 10.321], [1.235, 9.5, 0.331], [7.517, 1.783, 1.094], [9.431, 3.011, 3.207], [1.442, 0.655, 3.214]], "Zn": [[9.018, 9.212, 7.207], [4.465, 4.281, 5.763], [0.097, 7.712, 8.755], [4.003, 0.44, 8.835], [5.147, 7.058, 8.807], [10.638, 6.864, 2.377], [3.094, 8.939, 9.26], [2.789, 1.364, 0.12], [3.628, 7.367, 1.088], [2.895, 4.11, 2.148], [2.572, 3.002, 8.521], [3.445, 9.282, 6.5]], "Zr": [[7.134, 7.858, 2.284], [3.723, 8.977, 3.436], [6.94, 0.397, 7.752]]}}, "structure_relaxed_by_dft": {"cubic_cell_side_angstrom": 10.991, "positions_angstrom": {"In": [[5.449, 4.788, 0.431], [7.874, 3.368, 6.316], [10.072, 5.91, 5.647], [3.95, 1.366, 5.762], [1.394, 3.169, 5.115], [10.66, 1.415, 10.763], [5.49, 3.282, 8.923], [4.559, 1.767, 2.695], [6.603, 7.99, 5.71], [7.989, 6.119, 8.769], [2.257, 6.209, 7.376], [6.421, 4.854, 3.393], [9.458, 10.011, 2.437], [10.504, 3.796, 8.478]], "O": [[6.725, 7.307, 7.64], [1.019, 5.112, 5.921], [2.292, 8.686, 4.962], [7.072, 2.404, 8.032], [2.972, 4.935, 8.919], [0.466, 5.705, 8.726], [9.992, 1.769, 8.764], [8.007, 1.327, 5.997], [0.73, 0.283, 1.303], [6.672, 5.99, 1.535], [3.497, 3.034, 4.528], [3.961, 2.195, 9.781], [8.686, 0.97, 3.108], [3.667, 7.815, 7.782], [3.312, 10.913, 3.05], [9.418, 3.93, 4.973], [5.806, 10.837, 9.497], [0.262, 6.195, 0.704], [4.906, 9.035, 5.074], [0.339, 7.096, 4.174], [4.968, 0.15, 7.066], [5.183, 8.83, 1.953], [7.481, 9.659, 3.338], [0.238, 2.25, 3.567], [7.309, 8.905, 0.327], [5.856, 0.621, 1.363], [9.352, 7.908, 5.786], [8.938, 4.704, 9.928], [8.791, 0.284, 0.42], [0.808, 7.724, 6.98], [4.614, 8.072, 10.431], [1.941, 0.955, 5.192], [1.559, 4.684, 3.332], [3.248, 10.384, 10.764], [3.303, 5.435, 0.619], [7.425, 3.1, 2.713], [7.35, 9.921, 6.161], [2.208, 8.581, 1.803], [9.042, 7.847, 2.572], [2.471, 10.497, 7.855], [5.586, 1.146, 4.37], [3.667, 6.889, 3.097], [6.335, 4.347, 5.393], [0.569, 3.771, 10.623], [0.099, 10.119, 3.754], [6.549, 3.057, 10.87], [3.564, 5.959, 5.742], [4.169, 2.999, 7.222], [8.366, 10.341, 8.64], [1.032, 2.602, 7.233], [4.862, 3.877, 2.269], [9.016, 4.939, 7.297], [5.937, 5.338, 9.402], [10.651, 10.321, 6.696], [9.601, 4.934, 2.489], [9.215, 7.843, 9.122], [1.501, 1.475, 9.636], [9.472, 2.67, 1.049], [10.313, 8.97, 0.781], [6.723, 6.848, 4.04], [2.648, 2.153, 1.861], [1.637, 7.837, 10.044], [0.039, 10.232, 9.673]], "Sn": [[1.685, 5.575, 10.377], [7.322, 0.224, 4.51], [5.423, 9.854, 0.194], [0.628, 0.555, 7.991], [0.303, 8.879, 5.379], [9.964, 4.636, 0.578], [2.207, 6.265, 4.307], [8.991, 9.499, 10.314], [1.237, 9.489, 0.338], [7.501, 1.785, 1.069], [9.416, 2.991, 3.209], [1.439, 0.659, 3.213]], "Zn": [[9.015, 9.197, 7.212], [4.461, 4.276, 5.759], [0.091, 7.703, 8.758], [3.98, 0.448, 8.826], [5.145, 7.065, 8.781], [10.618, 6.836, 2.394], [3.076, 8.938, 9.233], [2.775, 1.371, 0.128], [3.624, 7.363, 1.083], [2.881, 4.109, 2.154], [2.561, 3.003, 8.522], [3.529, 9.306, 6.498]], "Zr": [[7.123, 7.845, 2.264], [3.736, 8.974, 3.445], [6.923, 0.38, 7.729]]}}, "run_times": ["r²SCAN response to a field in our DFT code, 4 runs (102 to 104 atoms): 31 to 39 s each on one H100."]}